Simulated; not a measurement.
{"formula": "Bi2Cu(SeO3)4", "space_group": "P2_1/c", "property": "magnetic ground state among collinear orders", "method": {"name": "r²SCAN+U (U = 3 eV on Cu)", "program": "dft", "known_error": "It can choose the wrong order, or give one to a crystal that really has none, and on three antiferromagnets of divalent Cu in our tests, r²SCAN with a U made the strongest coupling 1.3 to 1.9 times the measured one. Its competing phases and elements may have used one too. Put on one zero, their energies agreed within 0.13 meV per atom in nine of ten, but about one magnetic run in fifty ended in another state."}, "notes": ["The moments are spins alone, and a site's is that within a sphere whose radius is about 0.4 of its atom's shortest bond.", "A label such as O1 counts that element's sites, in the structure's order.", "The values with spin–orbit coupling rest on a further run, with no atom moved and the spins started along c. All the others leave it out.", "In our tests on ten oxides and oxychlorides of divalent Cu, the gap in r²SCAN with a U missed measured ones by 0.4 eV on average, and was from 1.0 too narrow to 0.4 too wide.", "Where Cu is beyond divalent, the gap and the moments can be false: r²SCAN with a U gave both to LaCuO₃, whose films are paramagnetic metals (Wang et al., arXiv:2504.07369, 2025)."], "caution": "Some of these results are doubtful; see the notes after them.", "values": {"magnetic_order": "ferromagnetic", "kind_of_order_is_decided_in_this_method": false, "net_moment_μB_per_formula_unit": 1.0, "magnetisation_T": 0.039, "site_moments_μB": {"Cu": 0.7, "O1": 0.06, "O2": 0.07}, "with_spin_orbit": {"sizes_of_spin_moments_μB": {"Cu": 0.7}, "net_spin_moment_μB_per_formula_unit": 1.0}, "without_it_on_the_same_k_points": {"sizes_of_spin_moments_μB": {"Cu": 0.7}, "net_spin_moment_μB_per_formula_unit": 1.0}, "list_of_orders": [{"order": "parallel spins", "energy_meV_per_magnetic_atom": 0}, {"order": "spins opposed in none of the Cu–Cu pairs at 5.48 Å, none at 7.29 Å and all at 10.57 Å", "energy_meV_per_magnetic_atom": 0.0}, {"order": "spins opposed in half of the Cu–Cu pairs at 5.48 Å, none at 7.29 Å and half at 10.57 Å", "energy_meV_per_magnetic_atom": 0.3}, {"order": "spins opposed in half of the Cu–Cu pairs at 5.48 Å, all at 7.29 Å and half at 10.57 Å", "energy_meV_per_magnetic_atom": 0.3}, {"order": "spins opposed in all of the Cu–Cu pairs at 5.48 Å, none at 7.29 Å and all at 10.57 Å", "energy_meV_per_magnetic_atom": 0.5}]}, "structure": {"cell": {"a": 10.614, "b": 7.293, "c": 8.171, "beta": 110.84}, "sites": [["Bi", "4e", 0.4016, 0.1193, 0.2517], ["Cu", "2a", 0, 0, 0], ["Se", "4e", 0.1317, 0.1662, 0.3863], ["Se", "4e", 0.3091, 0.6716, 0.3575], ["O", "4e", 0.0475, 0.1325, 0.8271], ["O", "4e", 0.1477, 0.1121, 0.1876], ["O", "4e", 0.2963, 0.2251, 0.4788], ["O", "4e", 0.3144, 0.6152, 0.562], ["O", "4e", 0.4079, 0.5157, 0.3062], ["O", "4e", 0.4193, 0.6442, 0.9171]], "relaxed_in": "r²SCAN+U (U = 3 eV on Cu)", "starting_structure": "a calculated one from the Materials Project"}, "ground_state": {"method": "r²SCAN+U", "program": "dft", "energy_above_hull_meV_per_atom": 0}, "notes_on_the_results": {"notes": ["By their coarse meshes of k-points, the list's energies can be several meV off.", "The lowest orders that were compared lie within 1 meV per magnetic atom of each other, so in this method the crystal would order only below about 10 K, if at all, unless other pairs of spins couple more strongly.", "The magnetic order is undecided, since the lowest states are too close to rank with confidence. One of them has opposed spins and no net moment, and the values are for another.", "This is the lowest state found from seven collinear starts. The list's distances and energies, per Cu, are from rougher runs with fewer k-points, on the structure relaxed from parallel spins. With the full k-points, and relaxed only where that promised a gain, the best other state lies within 0.1 meV per Cu of it. In the rougher runs, an opposed order at +0.5 meV per Cu has a gap in r²SCAN+U that is 0.16 eV wider than parallel spins'. The list leaves out further states, from +0.5 up.", "The electrons with a U may settle in several states, and this is the lowest that a search found in this cell."]}}